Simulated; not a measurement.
{"formula": "LaRu3B2", "space_group": "P6/mmm", "property": "surface energy and work function", "of": {"face": "(1 0 -1 0)", "terminations": ["B, with 2 Ru at 0.81 Å beneath it as cut", "LaRu, with B at 1.61 Å beneath it as cut"]}, "method": {"name": "r²SCAN on a slab", "program": "dft", "known_error": "In our r²SCAN tests, work functions were 0.2 eV too low on average and up to 0.7 (37 faces of 16 crystals), and five elements' mean surface energies within 21% of measurement; compounds' are untested."}, "notes": ["The surface stress is rough: in our test on one face of a metal, it went from 0.8 to 1.9 N/m with the mesh and the thickness.", "The cut breaks 23.7 La–Ru (3.17 Å), 17.8 La–B (3.22 Å), 11.9 Ru–B (2.21 Å) and 11.9 Ru–Ru (2.79 Å) bonds per nm², for the two new faces together.", "The slab's two sides differ, so its energy and stress are their means, and any pair of numbers is in the order of the terminations.", "The slab is bare and stoichiometric. A learned potential (PET-OMat) chose its cut and starting positions, from which r²SCAN relaxed it, with its middle held. A reconstruction may have been missed, and no other thickness was tried."], "values": {"mean_surface_energy_J_per_m2": 2.14, "work_function_eV": [5.18, 3.6], "mean_tensile_surface_stress_averaged_over_directions_N_per_m": 1.2, "outer_atoms_move_out_from_slab_middle_A": [{"B": -0.52}, {"Ru": -0.03, "La": -0.27}]}, "structure": {"cell": {"a": 5.582, "c": 3.018}, "sites": [["La", "1a", 0, 0, 0], ["Ru", "3g", 0.5, 0, 0.5], ["B", "2c", "1/3", "2/3", 0]], "relaxed_in": "r²SCAN", "starting_structure": "a measured one from the Crystallography Open Database", "slab": {"atoms": 18, "thickness_A": 14.5, "surface_cell": {"a": 3.02, "b": 5.58, "gamma": 90.0}}}, "ground_state": {"method": "r²SCAN", "program": "dft", "energy_above_hull_meV_per_atom": 50, "magnetic_order": "none"}, "notes_on_the_results": {"notes": ["Another cut of this face gives 2.13 J/m²."]}, "run_times": {"this_property": ["The learned potential PET-OMat, first guess at the structure, which DFT may not use (6 atoms): 9 s on 4 vCPUs (AMD EPYC).", "The learned potential PET-OMat, screening and relaxations of candidate slabs, 4 runs (at most 112 atoms): from 41 s (1 face) to 3.5 min (10 faces) on 16 vCPUs (AMD EPYC), summing to 6.6 min.", "r²SCAN relaxation in a fixed cell, 5 runs (cell with vacuum): from 23 s (30 atoms, 49 k-points, 5 steps) to 3.0 min (60 atoms, 28 k-points, 7 steps) on 16 vCPUs (AMD EPYC), summing to 5.7 min.", "r²SCAN relaxation in a fixed cell (36 atoms, 42 k-points, cell with vacuum, 8 steps): 4.8 min on 4 vCPUs (Intel Xeon 6975P-C).", "r²SCAN single point, 6 runs: from 20 s (12 atoms, 1,320 k-points) to 3.2 min (60 atoms, 60 k-points, cell with vacuum) on 16 vCPUs (AMD EPYC), summing to 6.2 min.", "r²SCAN single point, 4 runs: from 14 s (6 atoms, 2,200 k-points) to 49 s (12 atoms, 1,260 k-points) on 4 vCPUs, summing to 2.2 min.", "r²SCAN single point, 2 runs: 3 s (12 atoms, 1,344 k-points) and 5 s (60 atoms, 42 k-points, cell with vacuum) on one H100 GPU.", "Together these used 5.4 vCPU-hours and 8 s of an H100.", "These runs were for 6 cuts of its faces together."]}}